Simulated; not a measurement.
{"material": "amorphous Fe₇₄Si₁₃B₉Zr₃Cu₁", "nominal_atomic_percent": {"B": 9.0, "Cu": 1.0, "Fe": 74.0, "Si": 13.0, "Zr": 3.0}, "how_its_cells_were_made": "The learned potential PET-OMat-S 1.0 cooled 4 melts of about 100 atoms (starting temperature 2500 to 2800 K) at 70 to 78 K/ps, with its pressure corrected to DFT's, to 45% of their starting temperature, and then to 300 K in a few ps. VASP, in r²SCAN at one k-point, with collinear spin from a ferromagnetic start, then relaxed each glass's atoms and volume at 0 K. So fast a quench leaves more disorder than a real glass has, and the composition may really crystallise or unmix.", "cell": "Number 1 of 4. One cell's values scatter about the glass's.", "atoms_in_the_cell": {"B": 9, "Cu": 1, "Fe": 74, "Si": 13, "Zr": 3}, "structure": {"method": "A learned potential's quench, relaxed in r²SCAN by VASP.", "cubic_cell_side_angstrom": 10.53, "positions_angstrom": {"B": [[5.44, 7.3, 0.83], [8.67, 0.91, 9.12], [8.4, 7.64, 8.24], [7.48, 0.07, 8.14], [1.73, 8.6, 6.27], [0.82, 7.6, 3.23], [0.4, 8.81, 10.05], [9.42, 4.99, 10.15], [2.6, 2.25, 4.54]], "Cu": [[3.6, 9.1, 7.56]], "Fe": [[4.34, 2.75, 8.73], [9.58, 3.61, 4.58], [2.38, 6.08, 3.0], [1.77, 4.49, 5.26], [1.35, 9.33, 8.2], [9.1, 0.99, 0.54], [5.79, 9.7, 3.71], [7.19, 7.43, 10.2], [7.55, 4.27, 0.12], [9.95, 7.91, 5.03], [6.66, 3.57, 8.22], [3.39, 6.96, 0.85], [6.91, 9.94, 10.29], [4.68, 0.68, 10.35], [8.19, 6.23, 3.97], [6.92, 1.79, 9.75], [3.43, 8.43, 4.85], [9.46, 10.44, 4.31], [4.72, 1.56, 4.62], [7.34, 1.59, 3.96], [4.31, 4.66, 6.84], [3.51, 2.38, 2.54], [2.5, 8.62, 2.38], [9.03, 8.81, 0.6], [8.01, 5.67, 8.71], [3.15, 2.85, 0.22], [6.99, 7.98, 2.13], [0.36, 0.44, 9.69], [10.46, 5.66, 3.2], [8.61, 4.35, 6.85], [4.82, 9.24, 1.41], [2.9, 0.71, 8.81], [0.88, 2.07, 0.99], [9.66, 1.8, 2.89], [0.63, 1.78, 5.15], [1.5, 0.95, 3.19], [0.38, 3.43, 6.92], [5.9, 5.45, 4.3], [6.23, 5.59, 1.72], [6.84, 0.2, 5.84], [6.5, 8.68, 7.94], [8.81, 6.2, 1.33], [3.93, 3.88, 4.51], [2.54, 0.25, 5.76], [0.27, 10.06, 1.66], [0.1, 5.22, 8.38], [5.51, 1.02, 2.1], [1.36, 2.7, 9.14], [1.5, 6.96, 5.03], [8.44, 9.21, 6.63], [9.8, 7.02, 9.74], [1.78, 7.08, 9.43], [2.86, 2.55, 6.65], [0.09, 9.96, 6.33], [10.44, 7.54, 7.4], [4.71, 7.14, 3.0], [2.45, 9.16, 10.42], [8.13, 6.88, 6.33], [5.47, 3.18, 0.65], [9.2, 9.43, 8.84], [2.41, 6.73, 7.19], [9.48, 3.0, 9.38], [5.42, 0.43, 8.08], [7.87, 4.17, 2.95], [2.75, 0.5, 1.18], [6.87, 3.48, 5.34], [1.2, 9.4, 4.26], [4.7, 8.38, 9.64], [9.67, 3.71, 1.45], [5.86, 7.74, 5.45], [7.89, 10.34, 2.29], [1.35, 3.47, 3.06], [9.42, 8.21, 2.78], [0.74, 7.52, 1.18]], "Si": [[10.23, 5.63, 5.8], [7.54, 2.26, 1.58], [3.9, 4.69, 1.77], [1.04, 1.18, 7.44], [5.31, 2.37, 6.66], [3.6, 10.42, 3.39], [2.46, 4.54, 8.28], [4.69, 7.07, 7.43], [3.71, 6.15, 5.12], [7.78, 8.7, 4.41], [5.7, 3.26, 3.13], [6.46, 5.44, 6.8], [4.76, 10.02, 5.86]], "Zr": [[1.28, 4.96, 0.46], [4.95, 5.44, 9.61], [8.81, 1.66, 6.76]]}}, "density": {"method": "The volume that VASP's r²SCAN gave after the learned potential's quench.", "known_error": "Against 31 measured amorphous metals it was 3% high on average, and its root-mean-square error in a change was 9%.", "g_per_cm3": 7.01}}